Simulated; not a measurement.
{"material": "amorphous Y₀.₈B₀.₂O₁.₀₉N₀.₂₇ on GaN", "family": "amorphous insulators on GaN and silicon carbide", "design": {"channel": "GaN", "host": "Y", "guest": "B", "share": 0.2, "nitrogen": 0.2}, "what": "one periodic stack of amorphous Y₀.₈B₀.₂O₁.₀₉N₀.₂₇ and GaN(0001), with two interfaces", "formula": "Ga120Y37B9H18N134O57", "method": "Quenched from the melt with the learned potential PET-MAD, and partly relaxed in r²SCAN with the channel's inner planes held. The barriers use this stack's line-up, HSE06 edges for the channel, and dielectric-dependent PBE0 edges for the vibrating glass. The channel is two mirrored halves, whose backs are capped with hydrogen and face each other across a gap.", "check_against_measurements": {"summary": "Barriers for holes were compared with 18 photoemission values from three groups, mostly of simple oxides on GaN. A change of insulator within one group's values was 0.63 eV off, against 1.03 eV for predicting no change, but among the metal oxides alone it was hardly better than predicting no change. Barriers for electrons failed the same check (1.6 eV off, no better than no change), and oxynitrides, the interface's own dipole and the other properties are unchecked.", "properties": {"barrier for holes": {"bar": "missed, with an error in a change of 0.63 eV, where 0.5 was allowed and predicting no change gives 1.03", "least_change_taken_as_resolved": "0.65 eV"}}, "failed": {"barrier for electrons": "an error in a change of 1.63 eV, against a bar of 0.50 and 1.60 for predicting no change"}}, "known_limit": "Against 12 measured cases on GaN and SiC, ten of this method's conduction edges were within about 0.8 eV, as often high as low. MgO's was about 3 eV too low, and that of an oxide of Al and Ti 1.5 eV too high. So a change in the barrier for electrons between insulators was no better than predicting none.", "caveats": ["By our own rule, a cell is partly crystallised if its cations' strongest Bragg peak is over half a perfect crystal's. Glassy ones have 0.15 to 0.4 of it, and some lie between.", "The hybrid's gaps of these glasses can miss those of real films by about 2 eV either way. Silica's is 9.9 eV against a measured 8.9 (Afanas'ev and Stesmans, 2000), and MgO's barriers on GaN are 2.3 eV for holes and 0.1 for electrons, against a measured 1.2 and 2.8 (Supardan and colleagues, 2019)."], "quench_ps": 13.8, "partly_crystallised": false, "strongest_bragg_peak_of_the_cations": 0.204, "barriers_ev": {"electrons": 0.644, "holes": 0.836}, "r2scan_gap_at_one_k_point_ev": 1.739, "largest_force_left_ev_angstrom": 0.075, "structure_from_learned_potential": {"lattice_angstrom": [[9.567, 5.524, 0.0], [-9.567, 5.524, 0.0], [0.0, 0.0, 45.998]], "sites_fractional": [["Ga", 0.0078, 0.5055, 0.6119], ["Ga", 0.1782, 0.8333, 0.6093], ["Ga", 0.9996, 0.9969, 0.6089], ["Ga", 0.1645, 0.3291, 0.6069], ["Ga", 0.3369, 0.6693, 0.611], ["Ga", 0.3365, 0.162, 0.6166], ["Ga", 0.5002, 0.4997, 0.609], ["Ga", 0.6752, 0.8321, 0.6049], ["Ga", 0.5067, 0.0023, 0.6074], ["Ga", 0.6726, 0.3373, 0.6107], ["Ga", 0.8392, 0.668, 0.6109], ["Ga", 0.837, 0.173, 0.6114], ["N", 0.1721, 0.6664, 0.5953], ["N", 0.3386, 0.002, 0.5962], ["N", 0.1708, 0.162, 0.5971], ["N", 0.3341, 0.501, 0.5961], ["N", 0.505, 0.8316, 0.5954], ["N", 0.5006, 0.331, 0.5979], ["N", 0.6709, 0.6618, 0.5949], ["N", 0.8381, 0.0066, 0.5952], ["N", 0.6728, 0.1725, 0.5957], ["N", 0.839, 0.5022, 0.5967], ["N", 0.0073, 0.8333, 0.597], ["N", 0.001, 0.3371, 0.5957], ["Ga", 0.1669, 0.6659, 0.5535], ["Ga", 0.3335, 0.0012, 0.5539], ["Ga", 0.1684, 0.1655, 0.5542], ["Ga", 0.3337, 0.5009, 0.5534], ["Ga", 0.4994, 0.8325, 0.553], ["Ga", 0.4994, 0.3316, 0.5548], ["Ga", 0.6673, 0.6647, 0.5528], ["Ga", 0.8349, 0.0026, 0.553], ["Ga", 0.6684, 0.1683, 0.5535], ["Ga", 0.8343, 0.5001, 0.5542], ["Ga", 0.0009, 0.8328, 0.5538], ["Ga", 0.9993, 0.3342, 0.5536], ["N", 0.0, 0.5, 0.5396], ["N", 0.1667, 0.8333, 0.5396], ["N", 0.0, 0.0, 0.5396], ["N", 0.1667, 0.3333, 0.5396], ["N", 0.3333, 0.6667, 0.5396], ["N", 0.3333, 0.1667, 0.5396], ["N", 0.5, 0.5, 0.5396], ["N", 0.6667, 0.8333, 0.5396], ["N", 0.5, 0.0, 0.5396], ["N", 0.6667, 0.3333, 0.5396], ["N", 0.8333, 0.6667, 0.5396], ["N", 0.8333, 0.1667, 0.5396], ["Ga", 0.0, 0.5, 0.497], ["Ga", 0.1667, 0.8333, 0.497], ["Ga", 0.0, 0.0, 0.497], ["Ga", 0.1667, 0.3333, 0.497], ["Ga", 0.3333, 0.6667, 0.497], ["Ga", 0.3333, 0.1667, 0.497], ["Ga", 0.5, 0.5, 0.497], ["Ga", 0.6667, 0.8333, 0.497], ["Ga", 0.5, 0.0, 0.497], ["Ga", 0.6667, 0.3333, 0.497], ["Ga", 0.8333, 0.6667, 0.497], ["Ga", 0.8333, 0.1667, 0.497], ["N", 0.1667, 0.6667, 0.4831], ["N", 0.3333, 1.0, 0.4831], ["N", 0.1667, 0.1667, 0.4831], ["N", 0.3333, 0.5, 0.4831], ["N", 0.5, 0.8333, 0.4831], ["N", 0.5, 0.3333, 0.4831], ["N", 0.6667, 0.6667, 0.4831], ["N", 0.8333, 1.0, 0.4831], ["N", 0.6667, 0.1667, 0.4831], ["N", 0.8333, 0.5, 0.4831], ["N", 0.0, 0.8333, 0.4831], ["N", 1.0, 0.3333, 0.4831], ["Ga", 0.1667, 0.6667, 0.4406], ["Ga", 0.3333, 1.0, 0.4406], ["Ga", 0.1667, 0.1667, 0.4406], ["Ga", 0.3333, 0.5, 0.4406], ["Ga", 0.5, 0.8333, 0.4406], ["Ga", 0.5, 0.3333, 0.4406], ["Ga", 0.6667, 0.6667, 0.4406], ["Ga", 0.8333, 1.0, 0.4406], ["Ga", 0.6667, 0.1667, 0.4406], ["Ga", 0.8333, 0.5, 0.4406], ["Ga", 0.0, 0.8333, 0.4406], ["Ga", 1.0, 0.3333, 0.4406], ["N", 0.0, 0.5, 0.4267], ["N", 0.1667, 0.8333, 0.4267], ["N", 0.0, 0.0, 0.4267], ["N", 0.1667, 0.3333, 0.4267], ["N", 0.3333, 0.6667, 0.4267], ["N", 0.3333, 0.1667, 0.4267], ["N", 0.5, 0.5, 0.4267], ["N", 0.6667, 0.8333, 0.4267], ["N", 0.5, 0.0, 0.4267], ["N", 0.6667, 0.3333, 0.4267], ["N", 0.8333, 0.6667, 0.4267], ["N", 0.8333, 0.1667, 0.4267], ["Ga", 0.0, 0.5, 0.3841], ["Ga", 0.1667, 0.8333, 0.3841], ["Ga", 0.0, 0.0, 0.3841], ["Ga", 0.1667, 0.3333, 0.3841], ["Ga", 0.3333, 0.6667, 0.3841], ["Ga", 0.3333, 0.1667, 0.3841], ["Ga", 0.5, 0.5, 0.3841], ["Ga", 0.6667, 0.8333, 0.3841], ["Ga", 0.5, 0.0, 0.3841], ["Ga", 0.6667, 0.3333, 0.3841], ["Ga", 0.8333, 0.6667, 0.3841], ["Ga", 0.8333, 0.1667, 0.3841], ["N", 0.1667, 0.6667, 0.3702], ["N", 0.3333, 1.0, 0.3702], ["N", 0.1667, 0.1667, 0.3702], ["N", 0.3333, 0.5, 0.3702], ["N", 0.5, 0.8333, 0.3702], ["N", 0.5, 0.3333, 0.3702], ["N", 0.6667, 0.6667, 0.3702], ["N", 0.8333, 1.0, 0.3702], ["N", 0.6667, 0.1667, 0.3702], ["N", 0.8333, 0.5, 0.3702], ["N", 0.0, 0.8333, 0.3702], ["N", 1.0, 0.3333, 0.3702], ["H", 0.3333, 1.0, 0.348], ["H", 0.1667, 0.1667, 0.348], ["H", 0.3333, 0.5, 0.348], ["H", 0.5, 0.8333, 0.348], ["H", 0.6667, 0.6667, 0.348], ["H", 0.6667, 0.1667, 0.348], ["H", 0.8333, 0.5, 0.348], ["H", 0.0, 0.8333, 0.348], ["H", 1.0, 0.3333, 0.348], ["Ga", 0.0003, 0.5, 0.0007], ["Ga", 0.1579, 0.8317, 0.9977], ["Ga", 0.9988, 0.0015, 0.0021], ["Ga", 0.1663, 0.337, 0.9991], ["Ga", 0.3333, 0.6702, 0.9984], ["Ga", 0.3265, 0.1649, 0.9993], ["Ga", 0.5027, 0.4964, 0.9956], ["Ga", 0.668, 0.832, 0.0025], ["Ga", 0.4949, 1.0, 0.9996], ["Ga", 0.6719, 0.3329, 0.0007], ["Ga", 0.8261, 0.6597, 0.0021], ["Ga", 0.8261, 0.1589, 0.0012], ["N", 0.1674, 0.6693, 0.0132], ["N", 0.3255, 0.9967, 0.013], ["N", 0.1654, 0.1703, 0.0143], ["N", 0.3376, 0.503, 0.0118], ["N", 0.4995, 0.8344, 0.013], ["N", 0.4996, 0.3311, 0.0125], ["N", 0.6604, 0.6613, 0.0141], ["N", 0.8315, 0.9975, 0.0169], ["N", 0.662, 0.1627, 0.0149], ["N", 0.8348, 0.4995, 0.015], ["N", 0.9935, 0.83, 0.014], ["N", 0.9968, 0.3301, 0.0136], ["Ga", 0.1673, 0.6677, 0.0558], ["Ga", 0.332, 0.9994, 0.0557], ["Ga", 0.167, 0.1677, 0.0565], ["Ga", 0.3349, 0.5008, 0.0551], ["Ga", 0.4996, 0.8336, 0.0561], ["Ga", 0.4999, 0.3335, 0.0555], ["Ga", 0.6651, 0.6652, 0.0565], ["Ga", 0.8334, 0.0, 0.0579], ["Ga", 0.666, 0.1659, 0.0567], ["Ga", 0.8337, 0.4996, 0.0571], ["Ga", 0.9997, 0.8329, 0.0565], ["Ga", 0.9999, 0.3326, 0.0562], ["N", 0.0, 0.5, 0.0704], ["N", 0.1667, 0.8333, 0.0704], ["N", 0.0, 0.0, 0.0704], ["N", 0.1667, 0.3333, 0.0704], ["N", 0.3333, 0.6667, 0.0704], ["N", 0.3333, 0.1667, 0.0704], ["N", 0.5, 0.5, 0.0704], ["N", 0.6667, 0.8333, 0.0704], ["N", 0.5, 0.0, 0.0704], ["N", 0.6667, 0.3333, 0.0704], ["N", 0.8333, 0.6667, 0.0704], ["N", 0.8333, 0.1667, 0.0704], ["Ga", 0.0, 0.5, 0.1129], ["Ga", 0.1667, 0.8333, 0.1129], ["Ga", 0.0, 0.0, 0.1129], ["Ga", 0.1667, 0.3333, 0.1129], ["Ga", 0.3333, 0.6667, 0.1129], ["Ga", 0.3333, 0.1667, 0.1129], ["Ga", 0.5, 0.5, 0.1129], ["Ga", 0.6667, 0.8333, 0.1129], ["Ga", 0.5, 0.0, 0.1129], ["Ga", 0.6667, 0.3333, 0.1129], ["Ga", 0.8333, 0.6667, 0.1129], ["Ga", 0.8333, 0.1667, 0.1129], ["N", 0.1667, 0.6667, 0.1268], ["N", 0.3333, 1.0, 0.1268], ["N", 0.1667, 0.1667, 0.1268], ["N", 0.3333, 0.5, 0.1268], ["N", 0.5, 0.8333, 0.1268], ["N", 0.5, 0.3333, 0.1268], ["N", 0.6667, 0.6667, 0.1268], ["N", 0.8333, 1.0, 0.1268], ["N", 0.6667, 0.1667, 0.1268], ["N", 0.8333, 0.5, 0.1268], ["N", 0.0, 0.8333, 0.1268], ["N", 1.0, 0.3333, 0.1268], ["Ga", 0.1667, 0.6667, 0.1694], ["Ga", 0.3333, 1.0, 0.1694], ["Ga", 0.1667, 0.1667, 0.1694], ["Ga", 0.3333, 0.5, 0.1694], ["Ga", 0.5, 0.8333, 0.1694], ["Ga", 0.5, 0.3333, 0.1694], ["Ga", 0.6667, 0.6667, 0.1694], ["Ga", 0.8333, 1.0, 0.1694], ["Ga", 0.6667, 0.1667, 0.1694], ["Ga", 0.8333, 0.5, 0.1694], ["Ga", 0.0, 0.8333, 0.1694], ["Ga", 1.0, 0.3333, 0.1694], ["N", 0.0, 0.5, 0.1833], ["N", 0.1667, 0.8333, 0.1833], ["N", 0.0, 0.0, 0.1833], ["N", 0.1667, 0.3333, 0.1833], ["N", 0.3333, 0.6667, 0.1833], ["N", 0.3333, 0.1667, 0.1833], ["N", 0.5, 0.5, 0.1833], ["N", 0.6667, 0.8333, 0.1833], ["N", 0.5, 0.0, 0.1833], ["N", 0.6667, 0.3333, 0.1833], ["N", 0.8333, 0.6667, 0.1833], ["N", 0.8333, 0.1667, 0.1833], ["Ga", 0.0, 0.5, 0.2258], ["Ga", 0.1667, 0.8333, 0.2258], ["Ga", 0.0, 0.0, 0.2258], ["Ga", 0.1667, 0.3333, 0.2258], ["Ga", 0.3333, 0.6667, 0.2258], ["Ga", 0.3333, 0.1667, 0.2258], ["Ga", 0.5, 0.5, 0.2258], ["Ga", 0.6667, 0.8333, 0.2258], ["Ga", 0.5, 0.0, 0.2258], ["Ga", 0.6667, 0.3333, 0.2258], ["Ga", 0.8333, 0.6667, 0.2258], ["Ga", 0.8333, 0.1667, 0.2258], ["N", 0.1667, 0.6667, 0.2398], ["N", 0.3333, 1.0, 0.2398], ["N", 0.1667, 0.1667, 0.2398], ["N", 0.3333, 0.5, 0.2398], ["N", 0.5, 0.8333, 0.2398], ["N", 0.5, 0.3333, 0.2398], ["N", 0.6667, 0.6667, 0.2398], ["N", 0.8333, 1.0, 0.2398], ["N", 0.6667, 0.1667, 0.2398], ["N", 0.8333, 0.5, 0.2398], ["N", 0.0, 0.8333, 0.2398], ["N", 1.0, 0.3333, 0.2398], ["H", 0.3333, 1.0, 0.2619], ["H", 0.1667, 0.1667, 0.2619], ["H", 0.3333, 0.5, 0.2619], ["H", 0.5, 0.8333, 0.2619], ["H", 0.6667, 0.6667, 0.2619], ["H", 0.6667, 0.1667, 0.2619], ["H", 0.8333, 0.5, 0.2619], ["H", 0.0, 0.8333, 0.2619], ["H", 1.0, 0.3333, 0.2619], ["O", 0.4825, 0.0057, 0.9592], ["O", 0.3771, 0.1467, 0.8215], ["O", 0.2088, 0.3002, 0.7044], ["Y", 0.5691, 0.9182, 0.7977], ["B", 0.1188, 0.8766, 0.8926], ["Y", 0.1444, 0.1774, 0.9328], ["N", 0.186, 0.7882, 0.7779], ["O", 0.5889, 0.138, 0.8196], ["Y", 0.8267, 0.8173, 0.7284], ["O", 0.7039, 0.2555, 0.7142], ["O", 0.8245, 0.6653, 0.8418], ["N", 0.7403, 0.9151, 0.8274], ["B", 0.8169, 0.9026, 0.6622], ["B", 0.6668, 0.7602, 0.8928], ["N", 0.0693, 0.9303, 0.7126], ["O", 0.6689, 0.3773, 0.8591], ["O", 0.204, 0.8125, 0.6497], ["Y", 0.6318, 0.6853, 0.8316], ["Y", 0.5902, 0.3635, 0.8125], ["N", 0.8082, 0.1104, 0.9606], ["O", 0.5588, 0.651, 0.8819], ["Y", 0.6093, 0.9584, 0.9313], ["O", 0.4324, 0.7014, 0.8249], ["N", 0.792, 0.9375, 0.6909], ["Y", 0.5411, 0.1583, 0.6766], ["O", 0.7017, 0.8192, 0.6449], ["O", 0.7047, 0.5387, 0.9143], ["B", 0.8379, 0.9993, 0.9608], ["B", 0.4407, 0.0664, 0.8184], ["Y", 0.0259, 0.7472, 0.681], ["O", 0.8447, 0.673, 0.6512], ["O", 0.5161, 0.3308, 0.7038], ["O", 0.1129, 0.4125, 0.8258], ["Y", 0.9209, 0.8184, 0.9365], ["N", 0.973, 0.0092, 0.9612], ["O", 0.7897, 0.6273, 0.9611], ["Y", 0.5049, 0.1976, 0.9398], ["Y", 0.2369, 0.304, 0.8107], ["Y", 0.8788, 0.3756, 0.68], ["N", 0.7749, 0.8699, 0.9032], ["O", 0.9719, 0.4665, 0.8984], ["O", 0.3094, 0.1634, 0.9591], ["Y", 0.2492, 0.6046, 0.7958], ["Y", 0.1411, 0.9581, 0.7588], ["B", 0.6701, 0.5475, 0.944], ["N", 0.89, 0.1862, 0.7733], ["O", 0.2296, 0.9016, 0.876], ["O", 0.8428, 0.2153, 0.8551], ["O", 0.6982, 0.3283, 0.9615], ["Y", 0.2842, 0.1542, 0.7005], ["N", 0.3424, 0.1446, 0.6571], ["O", 0.5399, 0.0075, 0.6464], ["O", 0.5268, 0.9319, 0.8846], ["Y", 0.3477, 0.7782, 0.8623], ["Y", 0.3016, 0.4713, 0.6709], ["O", 0.7154, 0.8603, 0.9617], ["O", 0.6887, 0.3498, 0.6523], ["Y", 0.3538, 0.5243, 0.9334], ["O", 0.5283, 0.2573, 0.7677], ["O", 0.0238, 0.5309, 0.6518], ["O", 0.4421, 0.1976, 0.8925], ["O", 0.8517, 0.1947, 0.6516], ["Y", 0.5038, 0.4162, 0.884], ["Y", 0.2586, 0.1129, 0.8638], ["O", 0.4303, 0.3973, 0.8394], ["Y", 0.0981, 0.2853, 0.7467], ["Y", 0.0996, 0.3887, 0.8766], ["Y", 0.8723, 0.3073, 0.9359], ["Y", 0.5577, 0.8582, 0.6704], ["O", 0.0237, 0.7451, 0.9022], ["O", 0.1318, 0.1403, 0.7762], ["O", 0.6102, 0.5582, 0.7919], ["O", 0.9508, 0.9667, 0.6495], ["Y", 0.8962, 0.9952, 0.7911], ["Y", 0.7424, 0.0905, 0.7319], ["Y", 0.1409, 0.6599, 0.9329], ["O", 0.3661, 0.0666, 0.7378], ["O", 0.1862, 0.3594, 0.9586], ["O", 0.3352, 0.6844, 0.9573], ["Y", 0.5026, 0.6005, 0.7581], ["O", 0.4894, 0.5127, 0.6498], ["N", 0.3401, 0.6832, 0.6534], ["O", 0.1487, 0.3158, 0.6467], ["O", 0.4237, 0.7461, 0.7647], ["O", 0.1471, 0.7083, 0.8277], ["O", 0.5298, 0.9637, 0.7061], ["O", 0.6363, 0.606, 0.7215], ["O", 0.8139, 0.4468, 0.7926], ["Y", 0.686, 0.4164, 0.7365], ["O", 0.089, 0.1361, 0.8435], ["O", 0.6728, 0.171, 0.9148], ["N", 0.529, 0.4955, 0.9528], ["O", 0.108, 0.8094, 0.9585], ["O", 0.7128, 0.8934, 0.7582], ["B", 0.2316, 0.8171, 0.8075], ["O", 0.285, 0.3503, 0.8983], ["Y", 0.9995, 0.1545, 0.6766], ["Y", 0.657, 0.5186, 0.6748], ["B", 0.2543, 0.7358, 0.6648], ["Y", 0.9377, 0.6725, 0.8015], ["O", 0.9893, 0.2078, 0.9046], ["Y", 0.8785, 0.2992, 0.81], ["Y", 0.3536, 0.8504, 0.7349], ["O", 0.2269, 0.7286, 0.6951], ["O", 0.8555, 0.5544, 0.7045], ["O", 0.2599, 0.6069, 0.8964], ["O", 0.0093, 0.497, 0.9609], ["O", 0.5414, 0.0462, 0.7618], ["O", 0.0971, 0.9868, 0.9001], ["B", 0.4832, 0.1284, 0.756], ["Y", 0.8524, 0.5545, 0.8788], ["N", 0.2798, 0.4483, 0.772], ["Y", 0.8823, 0.0438, 0.8668], ["Y", 0.6264, 0.1576, 0.8701], ["N", 0.9248, 0.8225, 0.7732], ["O", 0.9484, 0.2595, 0.7105], ["N", 0.3695, 0.9195, 0.8184]]}, "structure_after_r2scan": {"lattice_angstrom": [[9.567, 5.524, 0.0], [-9.567, 5.524, 0.0], [0.0, 0.0, 45.998]], "sites_fractional": [["Ga", 0.0058, 0.5055, 0.612], ["Ga", 0.1773, 0.833, 0.6096], ["Ga", 0.9978, 0.9972, 0.6093], ["Ga", 0.1639, 0.3306, 0.6073], ["Ga", 0.3354, 0.6683, 0.6112], ["Ga", 0.3339, 0.1618, 0.6166], ["Ga", 0.4995, 0.5, 0.6087], ["Ga", 0.6738, 0.8328, 0.6053], ["Ga", 0.5058, 0.0026, 0.6076], ["Ga", 0.6707, 0.3372, 0.6106], ["Ga", 0.8381, 0.6683, 0.6109], ["Ga", 0.8358, 0.1738, 0.6111], ["N", 0.1711, 0.6664, 0.5955], ["N", 0.3375, 0.0019, 0.5963], ["N", 0.1685, 0.1627, 0.5973], ["N", 0.3334, 0.5011, 0.5959], ["N", 0.5037, 0.8318, 0.5956], ["N", 0.4993, 0.331, 0.5978], ["N", 0.6705, 0.6632, 0.5949], ["N", 0.8369, 0.0067, 0.5952], ["N", 0.6714, 0.1727, 0.5957], ["N", 0.8374, 0.5024, 0.5967], ["N", 0.0068, 0.834, 0.5972], ["N", 0.0004, 0.3377, 0.5957], ["Ga", 0.1668, 0.6659, 0.5536], ["Ga", 0.3334, 0.0011, 0.5541], ["Ga", 0.1681, 0.1656, 0.5544], ["Ga", 0.3334, 0.5009, 0.5535], ["Ga", 0.4992, 0.8325, 0.5532], ["Ga", 0.4993, 0.3316, 0.5548], ["Ga", 0.6673, 0.665, 0.5529], ["Ga", 0.8347, 0.0026, 0.553], ["Ga", 0.6681, 0.1683, 0.5535], ["Ga", 0.8341, 0.5001, 0.5542], ["Ga", 0.001, 0.833, 0.554], ["Ga", 0.9994, 0.3344, 0.5537], ["N", 0.0, 0.5, 0.5396], ["N", 0.1667, 0.8333, 0.5396], ["N", 0.0, 0.0, 0.5396], ["N", 0.1667, 0.3333, 0.5396], ["N", 0.3333, 0.6667, 0.5396], ["N", 0.3333, 0.1667, 0.5396], ["N", 0.5, 0.5, 0.5396], ["N", 0.6667, 0.8333, 0.5396], ["N", 0.5, 0.0, 0.5396], ["N", 0.6667, 0.3333, 0.5396], ["N", 0.8333, 0.6667, 0.5396], ["N", 0.8333, 0.1667, 0.5396], ["Ga", 0.0, 0.5, 0.497], ["Ga", 0.1667, 0.8333, 0.497], ["Ga", 0.0, 0.0, 0.497], ["Ga", 0.1667, 0.3333, 0.497], ["Ga", 0.3333, 0.6667, 0.497], ["Ga", 0.3333, 0.1667, 0.497], ["Ga", 0.5, 0.5, 0.497], ["Ga", 0.6667, 0.8333, 0.497], ["Ga", 0.5, 0.0, 0.497], ["Ga", 0.6667, 0.3333, 0.497], ["Ga", 0.8333, 0.6667, 0.497], ["Ga", 0.8333, 0.1667, 0.497], ["N", 0.1667, 0.6667, 0.4831], ["N", 0.3333, 1.0, 0.4831], ["N", 0.1667, 0.1667, 0.4831], ["N", 0.3333, 0.5, 0.4831], ["N", 0.5, 0.8333, 0.4831], ["N", 0.5, 0.3333, 0.4831], ["N", 0.6667, 0.6667, 0.4831], ["N", 0.8333, 1.0, 0.4831], ["N", 0.6667, 0.1667, 0.4831], ["N", 0.8333, 0.5, 0.4831], ["N", 0.0, 0.8333, 0.4831], ["N", 1.0, 0.3333, 0.4831], ["Ga", 0.1667, 0.6667, 0.4406], ["Ga", 0.3333, 1.0, 0.4406], ["Ga", 0.1667, 0.1667, 0.4406], ["Ga", 0.3333, 0.5, 0.4406], ["Ga", 0.5, 0.8333, 0.4406], ["Ga", 0.5, 0.3333, 0.4406], ["Ga", 0.6667, 0.6667, 0.4406], ["Ga", 0.8333, 1.0, 0.4406], ["Ga", 0.6667, 0.1667, 0.4406], ["Ga", 0.8333, 0.5, 0.4406], ["Ga", 0.0, 0.8333, 0.4406], ["Ga", 1.0, 0.3333, 0.4406], ["N", 0.0, 0.5, 0.4267], ["N", 0.1667, 0.8333, 0.4267], ["N", 0.0, 0.0, 0.4267], ["N", 0.1667, 0.3333, 0.4267], ["N", 0.3333, 0.6667, 0.4267], ["N", 0.3333, 0.1667, 0.4267], ["N", 0.5, 0.5, 0.4267], ["N", 0.6667, 0.8333, 0.4267], ["N", 0.5, 0.0, 0.4267], ["N", 0.6667, 0.3333, 0.4267], ["N", 0.8333, 0.6667, 0.4267], ["N", 0.8333, 0.1667, 0.4267], ["Ga", 0.0, 0.5, 0.3841], ["Ga", 0.1667, 0.8333, 0.3841], ["Ga", 0.0, 0.0, 0.3841], ["Ga", 0.1667, 0.3333, 0.3841], ["Ga", 0.3333, 0.6667, 0.3841], ["Ga", 0.3333, 0.1667, 0.3841], ["Ga", 0.5, 0.5, 0.3841], ["Ga", 0.6667, 0.8333, 0.3841], ["Ga", 0.5, 0.0, 0.3841], ["Ga", 0.6667, 0.3333, 0.3841], ["Ga", 0.8333, 0.6667, 0.3841], ["Ga", 0.8333, 0.1667, 0.3841], ["N", 0.1667, 0.6667, 0.3702], ["N", 0.3333, 1.0, 0.3702], ["N", 0.1667, 0.1667, 0.3702], ["N", 0.3333, 0.5, 0.3702], ["N", 0.5, 0.8333, 0.3702], ["N", 0.5, 0.3333, 0.3702], ["N", 0.6667, 0.6667, 0.3702], ["N", 0.8333, 1.0, 0.3702], ["N", 0.6667, 0.1667, 0.3702], ["N", 0.8333, 0.5, 0.3702], ["N", 0.0, 0.8333, 0.3702], ["N", 1.0, 0.3333, 0.3702], ["H", 0.3333, 1.0, 0.348], ["H", 0.1667, 0.1667, 0.348], ["H", 0.3333, 0.5, 0.348], ["H", 0.5, 0.8333, 0.348], ["H", 0.6667, 0.6667, 0.348], ["H", 0.6667, 0.1667, 0.348], ["H", 0.8333, 0.5, 0.348], ["H", 0.0, 0.8333, 0.348], ["H", 1.0, 0.3333, 0.348], ["Ga", 0.9992, 0.5003, 0.0006], ["Ga", 0.1569, 0.832, 0.9975], ["Ga", 0.9975, 0.0015, 0.002], ["Ga", 0.1655, 0.3379, 0.9992], ["Ga", 0.3322, 0.6706, 0.9982], ["Ga", 0.3252, 0.1655, 0.9992], ["Ga", 0.5019, 0.4974, 0.9955], ["Ga", 0.6668, 0.8323, 0.0024], ["Ga", 0.4938, 0.0003, 0.9997], ["Ga", 0.6707, 0.3336, 0.0005], ["Ga", 0.8253, 0.6604, 0.0022], ["Ga", 0.8253, 0.1595, 0.0011], ["N", 0.1665, 0.6697, 0.0131], ["N", 0.3246, 0.9973, 0.013], ["N", 0.1642, 0.1706, 0.0142], ["N", 0.3369, 0.5038, 0.0118], ["N", 0.4987, 0.8347, 0.013], ["N", 0.4987, 0.3319, 0.0124], ["N", 0.6597, 0.6621, 0.0142], ["N", 0.8304, 0.9978, 0.0168], ["N", 0.6615, 0.1636, 0.0148], ["N", 0.8339, 0.5, 0.015], ["N", 0.993, 0.8304, 0.014], ["N", 0.9961, 0.3308, 0.0136], ["Ga", 0.1672, 0.6678, 0.0558], ["Ga", 0.3317, 0.9995, 0.0557], ["Ga", 0.1668, 0.1678, 0.0565], ["Ga", 0.3349, 0.501, 0.0551], ["Ga", 0.4994, 0.8336, 0.0561], ["Ga", 0.4997, 0.3336, 0.0554], ["Ga", 0.6649, 0.6653, 0.0566], ["Ga", 0.8333, 0.0001, 0.0578], ["Ga", 0.6659, 0.1661, 0.0567], ["Ga", 0.8336, 0.4996, 0.057], ["Ga", 0.9997, 0.833, 0.0564], ["Ga", 0.9998, 0.3327, 0.0562], ["N", 0.0, 0.5, 0.0704], ["N", 0.1667, 0.8333, 0.0704], ["N", 0.0, 0.0, 0.0704], ["N", 0.1667, 0.3333, 0.0704], ["N", 0.3333, 0.6667, 0.0704], ["N", 0.3333, 0.1667, 0.0704], ["N", 0.5, 0.5, 0.0704], ["N", 0.6667, 0.8333, 0.0704], ["N", 0.5, 0.0, 0.0704], ["N", 0.6667, 0.3333, 0.0704], ["N", 0.8333, 0.6667, 0.0704], ["N", 0.8333, 0.1667, 0.0704], ["Ga", 0.0, 0.5, 0.1129], ["Ga", 0.1667, 0.8333, 0.1129], ["Ga", 0.0, 0.0, 0.1129], ["Ga", 0.1667, 0.3333, 0.1129], ["Ga", 0.3333, 0.6667, 0.1129], ["Ga", 0.3333, 0.1667, 0.1129], ["Ga", 0.5, 0.5, 0.1129], ["Ga", 0.6667, 0.8333, 0.1129], ["Ga", 0.5, 0.0, 0.1129], ["Ga", 0.6667, 0.3333, 0.1129], ["Ga", 0.8333, 0.6667, 0.1129], ["Ga", 0.8333, 0.1667, 0.1129], ["N", 0.1667, 0.6667, 0.1268], ["N", 0.3333, 1.0, 0.1268], ["N", 0.1667, 0.1667, 0.1268], ["N", 0.3333, 0.5, 0.1268], ["N", 0.5, 0.8333, 0.1268], ["N", 0.5, 0.3333, 0.1268], ["N", 0.6667, 0.6667, 0.1268], ["N", 0.8333, 1.0, 0.1268], ["N", 0.6667, 0.1667, 0.1268], ["N", 0.8333, 0.5, 0.1268], ["N", 0.0, 0.8333, 0.1268], ["N", 1.0, 0.3333, 0.1268], ["Ga", 0.1667, 0.6667, 0.1694], ["Ga", 0.3333, 1.0, 0.1694], ["Ga", 0.1667, 0.1667, 0.1694], ["Ga", 0.3333, 0.5, 0.1694], ["Ga", 0.5, 0.8333, 0.1694], ["Ga", 0.5, 0.3333, 0.1694], ["Ga", 0.6667, 0.6667, 0.1694], ["Ga", 0.8333, 1.0, 0.1694], ["Ga", 0.6667, 0.1667, 0.1694], ["Ga", 0.8333, 0.5, 0.1694], ["Ga", 0.0, 0.8333, 0.1694], ["Ga", 1.0, 0.3333, 0.1694], ["N", 0.0, 0.5, 0.1833], ["N", 0.1667, 0.8333, 0.1833], ["N", 0.0, 0.0, 0.1833], ["N", 0.1667, 0.3333, 0.1833], ["N", 0.3333, 0.6667, 0.1833], ["N", 0.3333, 0.1667, 0.1833], ["N", 0.5, 0.5, 0.1833], ["N", 0.6667, 0.8333, 0.1833], ["N", 0.5, 0.0, 0.1833], ["N", 0.6667, 0.3333, 0.1833], ["N", 0.8333, 0.6667, 0.1833], ["N", 0.8333, 0.1667, 0.1833], ["Ga", 0.0, 0.5, 0.2258], ["Ga", 0.1667, 0.8333, 0.2258], ["Ga", 0.0, 0.0, 0.2258], ["Ga", 0.1667, 0.3333, 0.2258], ["Ga", 0.3333, 0.6667, 0.2258], ["Ga", 0.3333, 0.1667, 0.2258], ["Ga", 0.5, 0.5, 0.2258], ["Ga", 0.6667, 0.8333, 0.2258], ["Ga", 0.5, 0.0, 0.2258], ["Ga", 0.6667, 0.3333, 0.2258], ["Ga", 0.8333, 0.6667, 0.2258], ["Ga", 0.8333, 0.1667, 0.2258], ["N", 0.1667, 0.6667, 0.2398], ["N", 0.3333, 1.0, 0.2398], ["N", 0.1667, 0.1667, 0.2398], ["N", 0.3333, 0.5, 0.2398], ["N", 0.5, 0.8333, 0.2398], ["N", 0.5, 0.3333, 0.2398], ["N", 0.6667, 0.6667, 0.2398], ["N", 0.8333, 1.0, 0.2398], ["N", 0.6667, 0.1667, 0.2398], ["N", 0.8333, 0.5, 0.2398], ["N", 0.0, 0.8333, 0.2398], ["N", 1.0, 0.3333, 0.2398], ["H", 0.3333, 1.0, 0.2619], ["H", 0.1667, 0.1667, 0.2619], ["H", 0.3333, 0.5, 0.2619], ["H", 0.5, 0.8333, 0.2619], ["H", 0.6667, 0.6667, 0.2619], ["H", 0.6667, 0.1667, 0.2619], ["H", 0.8333, 0.5, 0.2619], ["H", 0.0, 0.8333, 0.2619], ["H", 1.0, 0.3333, 0.2619], ["O", 0.4794, 0.0044, 0.9595], ["O", 0.3661, 0.151, 0.8222], ["O", 0.2009, 0.296, 0.7047], ["Y", 0.5584, 0.9213, 0.7985], ["B", 0.1193, 0.8824, 0.8928], ["Y", 0.1389, 0.1778, 0.9333], ["N", 0.1775, 0.7865, 0.7785], ["O", 0.577, 0.1398, 0.8206], ["Y", 0.8223, 0.8179, 0.7285], ["O", 0.6974, 0.2573, 0.7141], ["O", 0.8163, 0.6673, 0.8422], ["N", 0.7335, 0.92, 0.8273], ["B", 0.8129, 0.906, 0.6626], ["B", 0.6647, 0.7638, 0.8933], ["N", 0.0654, 0.9272, 0.7134], ["O", 0.6665, 0.3816, 0.8595], ["O", 0.2006, 0.8096, 0.6499], ["Y", 0.6245, 0.6883, 0.832], ["Y", 0.5843, 0.3667, 0.8131], ["N", 0.8076, 0.1114, 0.9606], ["O", 0.5558, 0.6544, 0.8827], ["Y", 0.606, 0.9576, 0.9314], ["O", 0.4263, 0.7072, 0.825], ["N", 0.7884, 0.941, 0.6912], ["Y", 0.5344, 0.1587, 0.6768], ["O", 0.6965, 0.8229, 0.6453], ["O", 0.708, 0.5491, 0.9143], ["B", 0.8353, 0.9993, 0.961], ["B", 0.4286, 0.0693, 0.8195], ["Y", 0.0222, 0.7455, 0.6811], ["O", 0.8421, 0.6751, 0.6512], ["O", 0.5097, 0.3324, 0.7037], ["O", 0.1066, 0.4151, 0.8256], ["Y", 0.9178, 0.8175, 0.9361], ["N", 0.9693, 0.0069, 0.9612], ["O", 0.7888, 0.63, 0.9615], ["Y", 0.5, 0.1948, 0.9399], ["Y", 0.2323, 0.3071, 0.8107], ["Y", 0.873, 0.3759, 0.6802], ["N", 0.7729, 0.8753, 0.9033], ["O", 0.9688, 0.4695, 0.8985], ["O", 0.3069, 0.1649, 0.9591], ["Y", 0.2402, 0.6063, 0.796], ["Y", 0.1333, 0.9574, 0.7599], ["B", 0.6695, 0.552, 0.9442], ["N", 0.8841, 0.1899, 0.7734], ["O", 0.2318, 0.9123, 0.8764], ["O", 0.8381, 0.2203, 0.8556], ["O", 0.6932, 0.3295, 0.9612], ["Y", 0.2779, 0.1522, 0.7009], ["N", 0.3348, 0.1436, 0.6571], ["O", 0.5369, 0.0096, 0.6467], ["O", 0.5207, 0.9321, 0.8846], ["Y", 0.3392, 0.7797, 0.8627], ["Y", 0.3056, 0.4704, 0.6721], ["O", 0.7113, 0.8607, 0.9617], ["O", 0.6827, 0.3493, 0.6522], ["Y", 0.3499, 0.5242, 0.933], ["O", 0.5239, 0.2605, 0.7682], ["O", 0.0159, 0.5317, 0.6517], ["O", 0.4439, 0.2029, 0.8927], ["O", 0.8503, 0.1993, 0.6512], ["Y", 0.5071, 0.4224, 0.8846], ["Y", 0.2555, 0.1261, 0.8657], ["O", 0.4282, 0.4046, 0.8404], ["Y", 0.0916, 0.2854, 0.7471], ["Y", 0.0937, 0.387, 0.8761], ["Y", 0.8684, 0.3071, 0.9354], ["Y", 0.5515, 0.8595, 0.6712], ["O", 0.0251, 0.7491, 0.9017], ["O", 0.1231, 0.1407, 0.7765], ["O", 0.6005, 0.5603, 0.7924], ["O", 0.9471, 0.9707, 0.6497], ["Y", 0.8848, 0.9948, 0.7905], ["Y", 0.7349, 0.0918, 0.7321], ["Y", 0.1367, 0.6586, 0.9328], ["O", 0.3591, 0.0687, 0.7389], ["O", 0.1848, 0.3608, 0.9587], ["O", 0.3322, 0.6833, 0.9571], ["Y", 0.4974, 0.6057, 0.7584], ["O", 0.4892, 0.5129, 0.6492], ["N", 0.3366, 0.6799, 0.6536], ["O", 0.15, 0.323, 0.6471], ["O", 0.4161, 0.749, 0.7648], ["O", 0.1385, 0.7073, 0.8285], ["O", 0.5218, 0.9664, 0.7064], ["O", 0.6298, 0.6069, 0.7216], ["O", 0.8065, 0.4484, 0.7935], ["Y", 0.6778, 0.4178, 0.7364], ["O", 0.0863, 0.1501, 0.8454], ["O", 0.6684, 0.169, 0.915], ["N", 0.5282, 0.5001, 0.9525], ["O", 0.1071, 0.81, 0.9583], ["O", 0.7061, 0.8948, 0.7579], ["B", 0.2208, 0.818, 0.8083], ["O", 0.2826, 0.3444, 0.8981], ["Y", 0.9957, 0.1591, 0.6765], ["Y", 0.6554, 0.5207, 0.6747], ["B", 0.2496, 0.7313, 0.6649], ["Y", 0.9304, 0.674, 0.8019], ["O", 0.9852, 0.2111, 0.9052], ["Y", 0.8724, 0.3016, 0.8105], ["Y", 0.3443, 0.8516, 0.7352], ["O", 0.2234, 0.7253, 0.6953], ["O", 0.849, 0.5542, 0.7044], ["O", 0.2556, 0.6057, 0.8962], ["O", 0.0057, 0.4959, 0.9608], ["O", 0.5363, 0.0489, 0.7623], ["O", 0.0939, 0.9897, 0.9007], ["B", 0.4774, 0.1307, 0.7569], ["Y", 0.8523, 0.5587, 0.8786], ["N", 0.2734, 0.4504, 0.7718], ["Y", 0.8747, 0.0473, 0.8666], ["Y", 0.6191, 0.1595, 0.8706], ["N", 0.9161, 0.8224, 0.7736], ["O", 0.9407, 0.2585, 0.7107], ["N", 0.3573, 0.923, 0.8188]]}, "definitions": "The barrier for holes is the channel's valence edge less the insulator's, and that for electrons is the insulator's conduction edge less the channel's. By our own rule, the glass's valence edge passes over one filled level for every 20 anions, which in oxides usually puts it 0.2 to 0.7 eV under the highest, and with nitrogen can put it further. Its conduction edge passes over up to as many empty levels that are spread over fewer than ten atoms.", "run_times": ["r²SCAN and HSE06 on the channel's crystal (4 atoms): 11 s on 16 vCPUs (Intel Xeon).", "melt, quench and vibrations of the glass with PET-MAD, 6 runs (104 atoms): 889 to 1,071 s each on 4 vCPUs (Intel Xeon).", "r²SCAN relaxation of the glass in the DFT code, 6 runs (104 atoms): 426 to 1,480 s each on 16 vCPUs (Intel Xeon).", "levels of the glass in the DFT code, once with HSE06 and twice with dielectric-dependent PBE0, 6 runs (104 atoms): 268 to 472 s each on 16 vCPUs (Intel Xeon).", "melt and quench of the insulator on the channel with PET-MAD, 10 runs (285 atoms): 493 to 1,374 s each on 16 vCPUs (AMD EPYC, Intel Xeon).", "r²SCAN relaxation of the stack in the DFT code, 10 runs (375 atoms): 441 to 1,314 s each on 16 vCPUs (Intel Xeon)."]}